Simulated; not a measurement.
{"formula": "Mn3Te4", "space_group": "C2/m", "property": "electric field gradients and quadrupole couplings", "method": {"name": "r²SCAN", "program": "dft", "known_error": "In our tests on 74 crystals, none a known magnet or with a U, 83 quadrupole couplings lay typically 10% from the measured ones, but small ones can be far off, and in four salts with nearly degenerate d orbitals Fe's Mössbauer splittings were mostly 1.6 to 3 times too large."}, "notes": ["The gradients are for atoms at rest. Vzz is the tensor's principal value of largest size. A coupling is the size of eQVzz/h, for the isotope's tabulated quadrupole moment Q (Stone, IAEA, INDC(NDS)-0833, 2021). A site's number counts its element's sites in the structure's order.", "Spin–orbit coupling is left out, which can move the gradients at and beside Te. In our tests it moved some heavy elements' by next to nothing, and Bi's in Bi₂Se₃ by over half.", "The gradients are those of the magnetic state, whose order, uneven filling of the orbitals or slight distortion can give a site a gradient or an asymmetry that the structure's symmetry forbids. Where it makes a site's atoms differ, the largest is given. An NQR line leaves out the hyperfine field of that order, which would split it.", "The remaining notes are on the crystal's structure and ground state.", "r²SCAN can give a metal moments that are too large, or that the real one lacks, and can choose the wrong order.", "r²SCAN's large moments on Mn made several metals' volumes over 5% too large in our tests."], "caution": "Some of these results are doubtful; see the notes after them.", "values": {"sites": {"Mn1": {"Vzz_1e21_V_per_m2": -1.35, "asymmetry": 0.44, "Vzz_axis": "towards a neighbouring Te", "isotope": "55Mn", "quadrupole_coupling_size_MHz": 10.8, "highest_NQR_line_MHz": 3.12}, "Mn2": {"Vzz_1e21_V_per_m2": -0.38, "asymmetry": 0.21, "Vzz_axis": "towards a neighbouring Te", "isotope": "55Mn", "quadrupole_coupling_size_MHz": 3.03, "highest_NQR_line_MHz": 0.901}, "Te1": {"Vzz_1e21_V_per_m2": 7.46, "asymmetry": 0.82}, "Te2": {"Vzz_1e21_V_per_m2": -10.8, "asymmetry": 0.31}}}, "structure": {"cell": {"a": 14.723, "b": 4.103, "c": 7.055, "beta": 120.27}, "sites": [["Mn", "2a", 0, 0, 0], ["Mn", "4i", 0.2626, 0, 0.2422], ["Te", "4i", 0.1168, 0, 0.7866], ["Te", "4i", 0.365, 0, 0.7072]], "relaxed_in": "r²SCAN", "starting_structure": "a calculated one from the Open Quantum Materials Database"}, "ground_state": {"method": "r²SCAN", "program": "dft", "energy_above_hull_meV_per_atom": 46, "magnetic_order": "ferromagnetic", "kind_of_order_is_decided_in_this_method": false}, "notes_on_the_results": {"notes": ["By Löwdin's projections, Mn1's d orbitals hold 5.38 electrons, and dxy + dx²−y² − (dxz + dyz)/2 − dz² is 0.00, with z along the axis of Vzz; Mn2's d orbitals hold 5.39 electrons, and dxy + dx²−y² − (dxz + dyz)/2 − dz² is −0.01, with z along the axis of Vzz. These counts move charge from anions to cations, so they compare only between sites with like neighbours, and to about 0.03 electron. A positive imbalance makes Vzz more positive, but uneven p orbitals, which aren't counted, often outweigh it.", "At Te1 and Te2, a coarser mesh of k-points may change the gradient by up to a quarter, or by 0.04 × 10²¹ V/m² where it is small.", "Where the asymmetry is near 1, Vzz's sign and axis say little.", "The remaining notes are on the crystal's structure and ground state.", "The magnetic order is undecided, since the lowest states are too close to rank with confidence."]}, "run_times": {"this_property": ["r²SCAN single point with electric field gradients, 2 runs (7 atoms, spin-polarised): 62 s (1,125 k-points) and 83 s (2,304 k-points) on 16 vCPUs.", "r²SCAN single point (7 atoms, 480 k-points, spin-polarised): 31 s on 16 vCPUs (AMD EPYC).", "Together these used 47 vCPU-minutes."]}}